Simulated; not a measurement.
{"formula": "K3TbCl6", "space_group": "P2_1/c", "property": "band gap", "method": {"name": "HSE06, without phonons or spin–orbit coupling", "program": "our DFT code"}, "notes": ["Real 4f levels can lie within the gap, and absorb light below it.", "Coordinates of k are in the reciprocal axes of the conventional cell.", "The remaining notes are on the crystal's structure and ground state.", "Tb is calculated as trivalent, with its 4f electrons held in the core, so their moment and levels are left out. Its PAW file is pslibrary's, regenerated with an added f projector that was set by agreement with VASP."], "values": {"band_gap_eV": 6.94, "gap_type": "direct", "valence_top_at": "Γ", "conduction_bottom_at": "Γ", "least_direct_gap_eV": 6.94}, "structure": {"cell": {"a": 7.248, "b": 7.907, "c": 12.523, "beta": 123.11}, "sites": [["K", "2a", 0, 0, 0], ["K", "4e", 0.2105, 0.0839, 0.7441], ["Tb", "2d", 0.5, 0, 0.5], ["Cl", "4e", 0.1458, 0.173, 0.4439], ["Cl", "4e", 0.2633, 0.717, 0.4244], ["Cl", "4e", 0.4025, 0.057, 0.2666]], "relaxed_in": "r²SCAN+rVV10", "starting_structure": "a calculated one from the Open Quantum Materials Database"}, "ground_state": {"method": "r²SCAN+rVV10", "program": "our DFT code", "energy_above_hull_meV_per_atom": 24, "band_gap_eV": 6.0, "magnetic_order_without_4f_moments": "none"}, "notes_on_the_results": {"notes": ["The valence bands are as high at the zone-boundary point k = (0.5, 0, 0), to within 0.01 eV.", "The remaining notes are on the crystal's structure and ground state.", "Another structure of this formula, one built by analogy with a form of K₃YCl₆, in space group P2_1/c too but with its atoms arranged differently, lies 6 meV per atom below the crystal."], "on_the_method": {"known_error": "In our tests on 19 halides to which it gave over 6 eV, HSE06 was 2 eV narrower than the measured gap on average."}}, "run_times": {"this_property": ["Our DFT code, HSE06 single point with band energies (20 atoms, 12 k-points, bands at 8 k-points): 5.4 min on 16 vCPUs (Intel Xeon)."]}}